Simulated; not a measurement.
{"film": "amorphous In–Ga oxide (In:Ga = 1:1)", "defect": "one H in an oxygen vacancy", "method": "Plane-wave PAW DFT in VASP 6.6.1, with the potentials In_d, Ga_d_GW, Zn, O and H, at 450 eV, in a periodic amorphous cell of about 72 metal atoms, made self-consistent at the one k-point (¼, ¼, ¼). Each run begins with a rough one in PBEsol, which in a charged cell gives a BRMIX warning, as it starts from neutral atoms. Every run is a single point at a structure that r²SCAN relaxed in our DFT code, in a cell that a learned potential had quenched. A defect's structure is a minimum from a search about one site. It needn't be the lowest there, nor its charge the stable one. The cell has one defect for about 100 O, and a uniform background cancels any charge. Its O are matched to the perfect film's by the least movement, which also names any vacant site, and a distance from the defect is from the nearest of that site and its H. r²SCAN and LAK are meta-GGAs, and HSE06 is a screened hybrid. A hyperfine coupling, as ESR or ENDOR sees it, is between the cell's one unpaired electron and a nucleus, with the atoms at rest, scalar relativity and no spin–orbit coupling. It has an isotropic (Fermi contact) part and a dipolar one, and its principal values include both. The core's polarisation is included for O, and left out for the metals. The nuclear g-factors are 5.586 for ¹H, −0.758 for ¹⁷O, 1.231 for ¹¹⁵In, 1.344 for ⁶⁹Ga and 0.350 for ⁶⁷Zn, from PySCF's table. An atom's spin is that within its own sphere, so the atoms' spins add up to less than one, and H's small sphere holds only about 37% of a neutral H atom's. The spread is the share of the atoms over which the spin lies, by the participation ratio of their spins' sizes. The pattern's standard deviation is that in field of all the ESR lines together, resolved splittings included, from the couplings of all the cell's In, Ga and H, taken as those isotopes, over all directions, at a g of 2 and in a much greater field. It isn't one line's width, and where one nucleus gives most of it, ESR may see separate lines. In, Ga and Zn count as bonded to O within 2.65, 2.35 and 2.5 Å, and to H within 2.45, 2.2 and 2.25, and H to O within 1.3.", "film's_making": "The film is modelled by 8 cubic, periodic and stoichiometric cells of 180 atoms, with no surface and no hydrogen of their own. A learned potential cooled each from a melt, at 10 K/ps from 1,900 to 700 K, at no pressure. r²SCAN relaxed the cells to zero pressure, though a cube keeps a shear stress of about 1 GPa, and aged them: it put a vacancy (neutral, and +2) or a proton at each O, or a hydride beside each metal atom, relaxed, undid that and relaxed again, and kept any form that was over 0.04 eV lower with no O–O or metal–metal bond. A wider search can still find lower ones. A sputtered or ALD film isn't made so, and its structure may differ.", "known_errors": "Such a form is almost never the stable one, and many sites have none. Of about 2,100, 99% lay over the mean of the two neighbouring charges in HSE06, and a neutral H atom by 1.7 to 3.2 eV. In eight small radicals in r²SCAN, each element's largest principal values were on average within 3% of those of PySCF with all electrons. In another, whose spin lies in a p orbital of O, r²SCAN's isotropic part there was 50% too large, and HSE06's 4%. At a Zn with spin in its d shell, the core's term that is left out can exceed the isotropic coupling. In six defects' cells in r²SCAN, four k-points moved the largest isotropic coupling by at most 3%, though in three the gap closed, so a larger cell, which wasn't tried, might not hold the electron so. LAK's and HSE06's values are at r²SCAN's structure, and would differ at their own. No second code has repeated a film.", "lab_check": "Against the largest principal values at ten nuclei, of interstitial Zn in ZnSe, H in CaF₂, muonium in MgO and the radicals ZnH, GaO and InO, HSE06's median miss was 5%, with eight within 30%, which passes our bars of 15% and three quarters. r²SCAN's was 5%, and LAK's 6%. But the only Ga and In among them, in GaO and InO, were 46 and 68% too small in HSE06, 30 and 44% in r²SCAN, and 10 and 12% in LAK. We found no measured coupling of a vacancy, or in a film.", "series": "Hyperfine couplings: single H atoms in oxygen vacancies in amorphous In–Ga oxide (In:Ga = 1:1)", "cell": {"name": "cell 1, site 124", "atoms_with_no_defect": "In36 Ga36 O108", "side_Å": 13.14, "film's_density_g/cm³": 6.02}, "charge": "0", "hydrogen_is": "H on metal", "metals_about_the_vacant_site_in_the_perfect_film": "InGa2", "atoms_within_4_Å_of_the_defect_or_described_below,_by_their_numbers_in_this_cell,_xyz_in_Å": "the vacant site: -0.15 -2.70 -1.80; H 179: 0.00 0.00 0.00; In 5: -0.19 -1.31 -2.56; Ga 36: -0.29 1.49 -0.62; Ga 38: 0.38 -4.29 -2.83; In 29: 1.46 -1.01 1.19; O 99: -0.41 -4.94 -1.28; O 146: -0.31 -2.28 0.96; O 81: 0.16 0.72 -2.45; Ga 51: -1.85 -1.77 0.14; O 147: -1.10 2.05 1.10; O 153: -2.07 -0.94 -1.49; O 157: 1.17 0.81 2.44; O 145: 2.87 0.17 0.10; Ga 70: -0.64 1.11 2.62; O 178: 1.17 2.60 -0.64; O 140: 1.35 -3.42 -4.24; O 79: -1.17 -1.53 -4.34; O 117: 2.13 -4.84 -2.14; O 108: 2.33 -2.70 0.25; O 131: -2.52 -3.54 0.41; O 141: -0.70 -5.05 -4.13; O 175: -1.98 2.41 -1.31; O 127: -1.04 -0.60 3.25; O 88: -3.02 -4.63 -2.47; Ga 64: 3.22 -3.50 -1.13; O 105: 3.33 -2.10 -2.47; O 164: -3.13 -1.24 1.34; Ga 49: 3.08 1.90 -0.73; In 12: 1.24 -5.80 -0.32; In 19: -3.16 -1.73 -3.84; Ga 48: -1.02 -4.08 1.61; In 27: -2.31 -5.75 -0.77; In 9: -3.34 0.92 -1.83; In 32: -0.52 -0.42 -6.00", "electrons": "one more than O²⁻, OH⁻, H⁻ and H₂ need", "spin's_spread": {"r²SCAN": 0.029, "LAK": 0.029, "HSE06": 0.025}, "atom_with_the_most_spin_in_its_sphere": {"r²SCAN": "In 5", "LAK": "In 5", "HSE06": "In 5"}, "nuclei,_which_are_any_H_and_the_atoms_with_the_most_spin_or_contact_density": [{"nucleus": "¹H of atom 179", "neighbours_(and_how_many_O_each_metal_has)": "Ga at 1.64 Å (4 O), In at 2.14 Å (5 O); nearest O at 2.49 and 2.56 Å", "spin_in_s,_p_and_d": {"r²SCAN": "0.004 0.000 0.000", "LAK": "0.004 0.000 0.000", "HSE06": "0.003 0.000 0.000"}, "isotropic_coupling_MHz": {"r²SCAN": 15.2, "LAK": 13.8, "HSE06": 12.8}, "principal_values_MHz": {"r²SCAN": [13.2, 14.0, 18.4], "LAK": [11.9, 12.6, 17.0], "HSE06": [10.8, 11.4, 16.3]}}, {"nucleus": "¹¹⁵In of atom 5", "neighbours": "O at 2.04, 2.07 and 2.20 Å; nearest metal Ga at 3.03 Å", "from_the_defect_Å": 1.58, "in_the_perfect_film": "O at 2.04, 2.07, 2.15, 2.16 and 2.21 Å; nearest metal Ga at 2.86 Å", "moved_from_there_Å": 1.02, "spin_in_s,_p_and_d": {"r²SCAN": "0.156 0.116 -0.004", "LAK": "0.166 0.121 -0.009", "HSE06": "0.179 0.113 -0.001"}, "isotropic_coupling_MHz": {"r²SCAN": 4876, "LAK": 5083, "HSE06": 5046}, "principal_values_MHz": {"r²SCAN": [4763, 4766, 5099], "LAK": [4965, 4968, 5316], "HSE06": [4928, 4929, 5281]}}, {"nucleus": "¹⁷O of atom 79", "neighbours_(and_how_many_O_each_metal_has)": "In at 2.04 Å (3 O), In at 2.07 Å (5 O), In at 2.10 Å (6 O)", "from_the_defect_Å": 2.98, "in_the_perfect_film": "In at 2.04 Å (5 O), In at 2.04 Å (5 O), In at 2.10 Å (6 O)", "moved_from_there_Å": 0.28, "spin_in_s,_p_and_d": {"r²SCAN": "0.004 0.063 0.000", "LAK": "0.005 0.063 0.000", "HSE06": "0.005 0.061 0.000"}, "isotropic_coupling_MHz": {"r²SCAN": -38.1, "LAK": -40.1, "HSE06": -39.7}, "principal_values_MHz": {"r²SCAN": [-25.4, -25.9, -63.0], "LAK": [-28.1, -28.9, -63.2], "HSE06": [-27.1, -27.4, -64.5]}}, {"nucleus": "¹⁷O of atom 140", "neighbours_(and_how_many_O_each_metal_has)": "Ga at 1.86 Å (4 O), Ga at 1.93 Å (4 O), In at 2.15 Å (5 O)", "from_the_defect_Å": 2.95, "in_the_perfect_film": "Ga at 1.87 Å (4 O), In at 2.15 Å (5 O), In at 2.21 Å (5 O)", "moved_from_there_Å": 0.19, "spin_in_s,_p_and_d": {"r²SCAN": "0.005 0.056 0.000", "LAK": "0.005 0.059 0.000", "HSE06": "0.005 0.053 0.000"}, "isotropic_coupling_MHz": {"r²SCAN": -44.7, "LAK": -47.6, "HSE06": -43.9}, "principal_values_MHz": {"r²SCAN": [-33.3, -33.7, -67.1], "LAK": [-36.6, -36.7, -69.5], "HSE06": [-32.8, -33.2, -65.6]}}, {"nucleus": "⁶⁹Ga of atom 38", "neighbours": "O at 1.85, 1.85, 1.93 and 1.96 Å; nearest metal In at 3.05 Å", "from_the_defect_Å": 1.97, "in_the_perfect_film": "O at 1.83, 1.86, 1.86 and 1.94 Å; nearest metal In at 3.06 Å", "moved_from_there_Å": 0.41, "spin_in_s,_p_and_d": {"r²SCAN": "0.006 0.019 0.012", "LAK": "0.004 0.017 0.012", "HSE06": "0.007 0.021 0.012"}, "isotropic_coupling_MHz": {"r²SCAN": 109, "LAK": 78, "HSE06": 109}, "principal_values_MHz": {"r²SCAN": [89, 93, 144], "LAK": [58, 61, 115], "HSE06": [90, 93, 144]}}, {"nucleus": "¹¹⁵In of atom 9", "neighbours": "O at 2.01, 2.06, 2.09, 2.27 and 2.54 Å; nearest metal Ga at 3.30 Å", "from_the_defect_Å": 3.92, "in_the_perfect_film": "O at 2.01, 2.07, 2.08, 2.14 and 2.44 Å; nearest metal Ga at 3.15 Å", "moved_from_there_Å": 0.13, "spin_in_s,_p_and_d": {"r²SCAN": "0.002 0.001 0.001", "LAK": "0.002 0.001 0.001", "HSE06": "0.002 0.001 0.001"}, "isotropic_coupling_MHz": {"r²SCAN": 66.0, "LAK": 52.4, "HSE06": 55.1}, "principal_values_MHz": {"r²SCAN": [63.9, 64.2, 70.0], "LAK": [50.1, 50.4, 56.8], "HSE06": [53.0, 53.1, 59.2]}}, {"nucleus": "¹¹⁵In of atom 32", "neighbours": "O at 2.10, 2.12, 2.18, 2.24, 2.26 and 2.44 Å; nearest metal Ga at 3.06 Å", "from_the_defect_Å": 4.8, "in_the_perfect_film": "O at 2.04, 2.08, 2.16, 2.19 and 2.23 Å; nearest metal Ga at 3.20 Å", "moved_from_there_Å": 0.33, "spin_in_s,_p_and_d": {"r²SCAN": "0.002 0.001 0.001", "LAK": "0.002 0.001 0.001", "HSE06": "0.002 0.001 0.001"}, "isotropic_coupling_MHz": {"r²SCAN": 45.7, "LAK": 39.2, "HSE06": 43.0}, "principal_values_MHz": {"r²SCAN": [43.1, 43.9, 50.3], "LAK": [36.5, 37.2, 43.8], "HSE06": [40.4, 41.1, 47.6]}}], "ESR_pattern's_standard_deviation_mT": {"whole": {"r²SCAN": 500.7, "LAK": 521.9, "HSE06": 518.1}, "without_the_nucleus_that_adds_most": {"r²SCAN": 10.4, "LAK": 8.2, "HSE06": 9.3}}, "run_times": ["r²SCAN single point with spin, and hyperfine couplings, in VASP (180 atoms): 2,460 s on 16 vCPUs (AMD EPYC).", "LAK single point with spin, and hyperfine couplings, in VASP (180 atoms): 1,991 s on 16 vCPUs (Intel Xeon).", "HSE06 single point with spin, and hyperfine couplings, in VASP (180 atoms): 2,830 s on 32 vCPUs (AMD EPYC)."]}